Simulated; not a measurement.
{"formula": "C15H9ClO", "space_group": "P2_1", "property": "spin–orbit splittings at the band edges", "method": {"name": "r²SCAN with spin–orbit coupling", "program": "dft", "known_error": "In our tests on 11 semiconductors with no atom heavier than tellurium, r²SCAN's split-off energies were typically 5% under the measured ones (in Carrier and Wei, arXiv:cond-mat/0403409), while its gaps are usually too narrow, and its spin splittings have had only one test against measurement (Sakano et al., arXiv:1205.3005)."}, "notes": ["The bands, and so the gap, were made self-consistent with spin–orbit coupling, with no atom moved.", "Coordinates of k are in the reciprocal axes of the conventional cell."], "caution": "The crystal's structure or ground state is in some doubt; see the notes after the results.", "structure": {"cell": {"a": 3.763, "b": 10.383, "c": 13.434, "beta": 90.79}, "sites": [["C", "2a", 0.0373, 0, 0.2967], ["C", "2a", 0.0496, 0.1418, 0.3139], ["C", "2a", 0.0587, 0.7226, 0.8585], ["C", "2a", 0.0656, 0.733, 0.3116], ["C", "2a", 0.082, 0.2914, 0.772], ["C", "2a", 0.0775, 0.7397, 0.7553], ["C", "2a", 0.1002, 0.4262, 0.7804], ["C", "2a", 0.1767, 0.8174, 0.9238], ["C", "2a", 0.1868, 0.9398, 0.3808], ["C", "2a", 0.1972, 0.165, 0.4052], ["C", "2a", 0.2032, 0.8081, 0.3897], ["C", "2a", 0.217, 0.8554, 0.7189], ["C", "2a", 0.3012, 0.0425, 0.4522], ["C", "2a", 0.3224, 0.9292, 0.8851], ["C", "2a", 0.3433, 0.9495, 0.7832], ["H", "2a", 0.061, 0.1364, 0.1115], ["H", "2a", 0.0717, 0.6291, 0.3183], ["H", "2a", 0.156, 0.8049, 1.0036], ["H", "2a", 0.1918, 0.2326, 0.8317], ["H", "2a", 0.228, 0.4687, 0.8452], ["H", "2a", 0.2465, 0.2588, 0.4374], ["H", "2a", 0.2377, 0.8716, 0.6395], ["H", "2a", 0.3185, 0.762, 0.4547], ["H", "2a", 0.4593, 0.037, 0.7543], ["O", "2a", 0.4559, 0.0265, 0.5319], ["Cl", "2a", 0.4847, 0.0468, 0.9657]], "relaxed_in": "r²SCAN+rVV10", "starting_structure": "a measured one from the Crystallography Open Database"}, "values": {"r²SCAN_gap_without_the_coupling_eV": 1.78, "r²SCAN_gap_with_the_coupling_eV": 1.78, "valence_top_at": "Γ", "conduction_bottom_at": "zone-boundary point k = (0, 0, 0.5)", "valence_spin_splitting_meV": 0, "valence_spin_splitting_coefficient_α_eV_Å": "under 0.05", "conduction_spin_splitting_meV": 0, "conduction_spin_splitting_coefficient_α_eV_Å": "under 0.05"}, "ground_state": {"method": "r²SCAN+rVV10", "program": "dft", "energy_above_hull_meV_per_atom": 230, "magnetic_order": "none"}, "notes_on_the_results": {"notes": ["Without the coupling, neither edge is a threefold level that lies clear of the other bands, so no split-off energy is given.", "Spins at the valence edge: the band's two branches lie within 1 meV of each other. Near Γ they have no splitting that is linear in k, or one with a coefficient under 0.05 eV Å.", "Spins at the conduction edge: the band's two branches lie within 1 meV of each other. Near the zone-boundary point k = (0, 0, 0.5) they have no splitting that is linear in k, or one with a coefficient under 0.05 eV Å.", "The remaining notes are on the crystal's structure and ground state.", "Its volume ends 6% smaller than in the measured structure from which it began. The calculation leaves out thermal and zero-point expansion.", "In our tests on crystals of molecules, so narrow a gap in r²SCAN+rVV10 was typically 25 to 40% narrower than HSE06's, which may itself be too narrow."]}, "run_times": {"this_property": ["r²SCAN single point, 2 runs (52 atoms): 5 s (20 k-points) and 24 s (84 k-points) on 16 vCPUs (AMD EPYC).", "r²SCAN single point with band energies, 2 runs (52 atoms, 20 k-points): 8 s (bands at 10 k-points) and 33 s (bands at 52 k-points) on 16 vCPUs.", "r²SCAN+SOC single point with band energies (52 atoms, 20 k-points, with a search for the band edges over many further k-points): 98 s on 16 vCPUs (AMD EPYC).", "Together these used 45 vCPU-minutes."]}}